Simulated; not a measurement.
{"formula": "CuMnInTe3", "space_group": "Cm", "property": "surface energy and band edges", "of": {"face": "(0 1 0)", "termination": "CuMnInTe3, with CuMnInTe3 at 2.20 Å beneath it as cut"}, "method": {"name": "r²SCAN+rVV10 on a slab, with HSE06 for the band edges that are marked so", "program": "dft", "known_error": "Magnets with a gap are untested, and on ten faces of other crystals ionisation energies were on average 0.8 eV too low in r²SCAN and 0.4 eV off in HSE06, and up to 1.7 and 1.1 too low."}, "notes": ["The slab was started in the crystal's magnetic order, and no other was tried at the face.", "The moments are sizes, for each element's outermost atoms, however deep those lie. Each is within a sphere whose radius is about 0.4 of its atom's shortest bond, so a change in that bond at the face changes the value by that alone.", "The cut breaks 2.4 Cu–Te (2.56 Å), 2.4 In–Te (2.83 Å) and 2.4 Mn–Te (2.71 Å) bonds per nm², for the two new faces together.", "The slab's atoms weren't shaken in DFT, so any distortion that orders the orbitals at the face may have been missed. In our tests with a U on six faces whose ions have a choice of orbitals, shaking lowered two surface energies, by 12 and 23%.", "The slab is bare and stoichiometric. A learned potential (PET-OMat) chose its cut and starting positions, from which r²SCAN+rVV10 relaxed it, with its middle held. A reconstruction may have been missed.", "The values leave out spin–orbit coupling.", "The remaining notes are on the crystal's structure and ground state.", "Without a U, the gap in r²SCAN+rVV10 of a compound with moments on an open d shell can be several times too narrow.", "r²SCAN+rVV10 can choose the wrong magnetic order, or give one to a crystal that really has none."], "caution": "Some of these results are doubtful; see the notes after them.", "structure": {"cell": {"a": 14.604, "b": 4.397, "c": 6.221, "beta": 115.18}, "sites": [["Cu", "2a", 0, 0, 0], ["Mn", "2a", 0.3388, 0, 0.3271], ["In", "2a", 0.6647, 0, 0.6404], ["Te", "2a", 0.161, 0, 0.924], ["Te", "2a", 0.4959, 0, 0.2074], ["Te", "2a", 0.8464, 0, 0.5891]], "relaxed_in": "r²SCAN+rVV10", "starting_structure": "a calculated one from the Materials Project", "slab": {"atoms": 96, "thickness_A": 17.6, "surface_cell": {"a": 6.22, "b": 26.43, "gamma": 90.0}}}, "values": {"surface_energy_J_per_m2": 0.47, "ionisation_energy_eV": 5.06, "electron_affinity_eV": 4.06, "ionisation_energy_hse06_eV": 5.41, "electron_affinity_hse06_eV": 3.85, "gap_at_face_eV": 1.0, "tensile_surface_stress_averaged_over_directions_N_per_m": 0.4, "outer_atoms_move_out_from_slab_middle_A": {"Cu": -0.66, "Te": {"least": 0.14, "greatest": 0.3}, "In": -0.52, "Mn": -0.93}, "moment_within_spheres_of_topmost_atoms_μB": {"Mn": 4.36}, "their_moment_within_spheres_in_the_crystal_μB": {"Mn": 4.31}}, "ground_state": {"method": "r²SCAN+rVV10", "program": "dft", "energy_above_hull_meV_per_atom": 24, "magnetic_order": "antiferromagnetic"}, "notes_on_the_results": {"notes": ["Relaxing moves Mn atoms by up to 1.2 Å, so the values are of a face that has rearranged, and may no longer end as it was cut."]}, "run_times": {"this_property": ["The learned potential PET-OMat, first guess at the structure, which DFT may not use (12 atoms): 6 s on 4 vCPUs (AMD EPYC).", "The learned potential PET-OMat, screening and relaxations of candidate slabs, 5 runs (at most 96 atoms): from 27 s (1 face) to 5.8 min (15 faces) on 16 vCPUs, summing to 9.9 min.", "r²SCAN+rVV10 relaxation in a fixed cell, 2 runs (3 k-points, spin-polarised, cell with vacuum): 3.5 min (60 atoms, 7 steps) and 8.0 min (96 atoms, 6 steps) on 16 vCPUs (Intel Xeon).", "r²SCAN+rVV10 single point, 30 runs (spin-polarised): from 14 s (12 atoms, 44 k-points) to 39 min (60 atoms, 35 k-points, cell with vacuum) on 16 vCPUs, summing to 2.7 h.", "r²SCAN+rVV10 single point with band energies, 2 runs (spin-polarised): 9 s (12 atoms, 24 k-points, bands at 1 k-point) and 14 min (96 atoms, 4 k-points, bands at 11 k-points, cell with vacuum) on 16 vCPUs (Intel Xeon).", "HSE06 single point with band energies (12 atoms, 24 k-points, bands at 5 k-points, spin-polarised): 85 s on 16 vCPUs (Intel Xeon).", "HSE06 single point (60 atoms, 2 k-points, spin-polarised, cell with vacuum): 7.9 min on 16 vCPUs (Intel Xeon).", "Together these used 54 vCPU-hours.", "These runs were for 9 cuts of its faces together."]}}